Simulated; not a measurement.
{"fragment": "CHCHCH", "formula": "C3H3", "face": "Ni₂Al₃(10-11)", "about": "Part of a network of reactions for the thermal atomic layer deposition of Ni2Al3 on itself. The slab was cut from the crystal at rev-vdW-DF2's lattice (a = 4.023, c = 4.895 Å), and is 8.5 Å thick, with its lowest 56% of atoms held and Al outermost. In rev-vdW-DF2 it had the lowest surface energy of 27 endings of 9 low-index faces that aren't polar, each in its smallest cell, at chemical potentials midway between those of the film's equilibria with its two neighbouring solids. In rev-vdW-DF2's tests of this slab with Cl, CO and an adatom, a finer k-mesh than the energies' moved an energy of adsorption by up to 0.01 eV (0.9%), a wider cell (where the site was the same) by 0.01 eV (0.9%), and more held layers by 0.04 eV (2.9%), where the percentages are of those energies' mean size.", "method": "Plane-wave PAW DFT. rev-vdW-DF2 made the structures and vibrations, from starts that learned potentials proposed, and r²SCAN+rVV10, optB88-vdW and RPBE are single points on those structures. optB88-vdW is close kin to rev-vdW-DF2, so their agreement shows little, and RPBE has no dispersion, so it binds large fragments too weakly. A star marks what is adsorbed. Each fragment is alone in its cell on a clean face, where a film that grows is crowded and rough. Energies are electronic, with no zero-point energy unless they say so. The slab is Al60Ni30, with its lowest 50 atoms held, in a cell of 1.21 nm² by 25 Å, with a dipole correction. Its k-mesh is 2×2 shifted for structures and 3×3 for energies, which are extrapolated from a Gaussian smearing of 0.2 eV. Each energy had a search for lower electronic states. rev-vdW-DF2's also tested for a magnet, and the other methods have spin only where it found one. Free molecules and solids were relaxed in rev-vdW-DF2 too, in cells and meshes of their own, and each method has one cutoff for them and the slab. Atoms count as bonded within 1.22 times the sum of their covalent radii plus 0.1 Å, and hollows of different stacking aren't told apart. Wavenumbers are with the slab held still, so by the reduced mass the stretch of a bond to one of its atoms is too low, by up to about half where that atom is much the lighter.", "search": "The learned potential PET-MAD relaxed 112 starts, which were made by docking it at random sites. It then tried 64 changes to the lowest. Another learned potential relaxed 144 more starts. DFT relaxed 2 of the proposed structures.", "known_errors": ["Against 9 binding energies of H, O and small molecules on Ru, Rh and Ir, derived from measurements, the mean absolute error was 0.33 eV (29% of the mean size) in rev-vdW-DF2, 0.49 (43%) in r²SCAN+rVV10, 0.33 (29%) in optB88-vdW and 0.29 (25%) in RPBE. In rev-vdW-DF2, all of them were too strong. RPBE's error is mostly that of NH₃ and two alkanes, which it binds too weakly or not at all. In rev-vdW-DF2, 7 differences between them of over 0.2 eV (0.61 on average) were 25% off, and 100% had the right sign. So rev-vdW-DF2 missed our pass mark (0.2 eV and 25%, with differences under 50% off and 85% right in sign). Trends between faces are barely tested. No measured case had a halogen, a precursor or a large ligand, or was on Mo or a compound.", "A random 75 early fragments were searched again, about three times as hard and from another seed. In rev-vdW-DF2 that found a state over 0.1 eV lower (3% of a mean formation energy) in 6 of them, by at most 0.8 eV. The larger ones among them had had about 50 to 65 starts on PET-MAD, where later ones have 112."], "first_starts_that_became_something_else_on_PET-MAD": {"CHCCH* + H*": 6, "cyclo[CHCHCH]*": 6}, "formation_energy_eV": {"reaction": "3 CH4(g) → CHCHCH* + 4.5 H2(g)", "rev-vdW-DF2": 2.36, "r²SCAN+rVV10": 2.65, "optB88-vdW": 2.23, "RPBE": 3.26, "range": "1.03 eV, 39% of their mean size (0.42 eV without RPBE)", "signs": "agree"}, "in_rev-vdW-DF2": {"bonded": "C to 2 Al (×2)", "bonds_to_the_slab_Å": {"C1–Al(s)": [2.04, 2.09], "C5–Al(s)": [2.02, 2.11]}, "own_bonds_Å": {"C1–H2": 1.1, "C1–C3": 1.41, "C3–H4": 1.1, "C3–C5": 1.41, "C5–H6": 1.1}, "bader_charge_e": -2.27, "bader_charges_e": {"C1": -1.14, "H2": 0.0, "C3": -0.02, "H4": 0.03, "C5": -1.14, "H6": 0.0}, "work_function_eV": {"clean": 3.87, "with_it": 3.7}, "largest_move_of_a_slab_atom_Å": 0.28, "wavenumbers_cm-1": "167 201 304 331 389 417 649 755 779 957 1025 1073 1203 1285 1401 2949 2971 2985", "poses_and_their_eV_above_it_on_the_structures_mesh": [["C to 2 Al (×2)", 0.0], ["C to 2 Al (×2)", 0.08]], "structure_Å": "C1 0.00 0.00 1.60; H2 -0.22 0.87 2.24; C3 0.32 -1.19 2.29; H4 0.39 -1.17 3.39; C5 0.57 -2.40 1.62; H6 0.82 -3.26 2.26; Al(s) -1.42 -0.08 0.08; Al(s) 1.24 0.56 0.08; Al(s) 2.00 -2.30 0.07; Al(s) -0.64 -2.91 0.07"}, "run_times": ["a search for a fragment's poses with the learned potential PET-MAD (96 atoms): 517 s on 16 vCPUs (AMD EPYC).", "relaxations with a learned potential, and not DFT (96 atoms): 19 s on one shared H100.", "rev-vdW-DF2 relaxation of a slab, 3 runs (90 to 96 atoms): 31 to 185 s each on 16 vCPUs (AMD EPYC, Intel Xeon).", "rev-vdW-DF2 single point on a slab, with a search for lower electronic states, 3 runs (90 to 96 atoms): 43 to 650 s each on 16 vCPUs (AMD EPYC, Intel Xeon).", "r²SCAN+rVV10 single point on a slab, with a search for lower electronic states, 2 runs (90 to 96 atoms): 135 to 186 s each on 16 vCPUs (AMD EPYC).", "optB88-vdW single point on a slab, with a search for lower electronic states, 2 runs (90 to 96 atoms): 32 to 64 s each on 16 vCPUs (AMD EPYC).", "RPBE single point on a slab, with a search for lower electronic states, 2 runs (90 to 96 atoms): 42 to 71 s each on 16 vCPUs (AMD EPYC, Intel Xeon).", "rev-vdW-DF2 force constants of an adsorbate by finite differences in the DFT code (96 atoms): 1,709 s on 16 vCPUs (Intel Xeon)."]}